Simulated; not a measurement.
{"formula": "CaAg3Ni4O12", "space_group": "Im-3", "property": "magnetic ground state among collinear orders", "method": {"name": "r²SCAN+U (U = 2.4 eV on Ni)", "program": "dft", "known_error": "On oxides and halides with a U in our tests, it told rightly whether a magnet has a net moment or is an antiferromagnet in 158 of 184, missed measured ordered moments by 0.3 μB on average, and gave an order to 10 of 11 that really have none. Its competing phases and elements may have used any of our builds. Put on one zero, their energies agreed within 0.13 meV per atom in nine of ten, but about one magnetic run in fifty ended in another state."}, "notes": ["The moments are spins alone, and a site's is that within a sphere whose radius is about 0.4 of its atom's shortest bond.", "The polarisation is averaged over about 0.1 eV."], "caution": "Some of these results are doubtful; see the notes after them.", "values": {"magnetic_order": "ferromagnetic", "kind_of_order_is_decided_in_this_method": true, "net_moment_μB_per_formula_unit": 3.0, "magnetisation_T": 0.18, "site_moments_μB": {"Ni": 1.07, "O": -0.11}, "spin_polarisation_at_fermi_level_percent": 100, "whole_band_gap_of_the_insulating_spin_eV": 1.39, "list_of_orders": [{"order": "parallel spins", "energy_meV_per_magnetic_atom": 0}, {"order": "spins opposed in 1/6 of the Ni–Ni pairs at 3.68 Å and 1/3 at 5.20 Å", "energy_meV_per_magnetic_atom": 50}, {"order": "spins opposed in 1/3 of the Ni–Ni pairs at 3.68 Å and half at 5.20 Å", "energy_meV_per_magnetic_atom": 97}, {"order": "spins opposed in 1/3 of the Ni–Ni pairs at 3.68 Å and 2/3 at 5.20 Å", "energy_meV_per_magnetic_atom": 104}, {"order": "spins opposed in all of the Ni–Ni pairs at 3.68 Å and none at 5.20 Å", "energy_meV_per_magnetic_atom": 349}]}, "structure": {"cell": {"a": 7.356}, "sites": [["Ag", "6b", 0, 0.5, 0.5], ["Ca", "2a", 0, 0, 0], ["Ni", "8c", 0.25, 0.25, 0.25], ["O", "24g", 0, 0.1826, 0.2977]], "relaxed_in": "r²SCAN+U (U = 2.4 eV on Ni)", "starting_structure": "a calculated one from the Open Quantum Materials Database"}, "ground_state": {"method": "r²SCAN+U", "program": "dft", "energy_above_hull_meV_per_atom": 46}, "notes_on_the_results": {"notes": ["By their coarse meshes of k-points, the list's energies can be several meV off.", "The pairs that O bridges at over 140° are Ni–O–Ni at 3.68 Å (143°).", "This is the lowest state found from 12 collinear starts. The list's distances and energies, per Ni, are from rougher runs with fewer k-points, on the structure relaxed from parallel spins. With the two compared states relaxed and with the full k-points, the best other state of short period (spins opposed in 1/3 of the pairs at 3.68 Å and 2/3 at 5.20 Å) lies 101 meV per Ni higher. An order that turns over less often, as with two layers up and two down, or unevenly, as with one spin in four, lies closer to parallel spins, at +50 meV per Ni with the full k-points, but isn't counted as the best other state. The list leaves out further states, from +167 up.", "The electrons with a U may settle in several states, and this is the lowest that a search found in this cell.", "It is a half-metal, with its gap in the minority spin.", "The crystal comes out as a metal with its U, which suits insulators: a U favours moments, and an order of charges or orbitals that would open a gap can be missed."]}}